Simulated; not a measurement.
{"material": "amorphous Ge₁₈Te₇₂Se₁₀", "nominal_atomic_percent": {"Ge": 18.0, "Se": 10.0, "Te": 72.0}, "how_its_cells_were_made": "A learned potential (a NEP) cooled 6 melts of about 100 atoms (starting temperature 1200 K) at 0.7 K/ps, under 0.3 GPa, and another, PET-MAD, annealed them. VASP, in r²SCAN+rVV10 without spin, then relaxed each glass's atoms and volume at 0 K. The melts were cooled under a load, which was chosen to bring six trial glasses near their measured densities. So fast a quench leaves more disorder than a real glass has, and the composition may really crystallise or unmix.", "cell": "Number 1 of 5. One cell's values scatter about the glass's.", "atoms_in_the_cell": {"Ge": 18, "Se": 10, "Te": 72}, "structure": {"method": "A learned potential's quench, last relaxed in r²SCAN+rVV10 by our DFT code.", "cubic_cell_side_angstrom": 15.234, "positions_angstrom": {"Ge": [[12.92, 10.05, 0.85], [9.06, 9.8, 8.92], [2.51, 2.45, 13.24], [11.96, 7.1, 13.5], [2.54, 3.91, 1.18], [0.45, 9.83, 9.04], [13.53, 4.56, 5.01], [14.58, 2.34, 14.75], [10.58, 4.11, 7.77], [2.36, 1.46, 9.59], [5.05, 10.45, 1.33], [6.2, 8.07, 9.98], [9.06, 5.34, 4.71], [7.68, 3.09, 14.02], [2.67, 14.16, 11.72], [14.06, 9.75, 12.5], [8.13, 3.19, 10.75], [3.53, 12.12, 14.02]], "Se": [[2.75, 1.71, 0.25], [14.3, 11.15, 14.43], [8.58, 7.85, 10.19], [5.97, 2.29, 0.19], [11.75, 9.2, 12.34], [1.06, 14.72, 10.08], [1.74, 13.74, 13.87], [0.31, 1.87, 12.61], [14.88, 11.22, 10.83], [9.22, 5.92, 7.0]], "Te": [[10.15, 13.99, 4.5], [3.35, 7.72, 2.99], [9.11, 2.09, 2.66], [7.33, 0.44, 1.39], [4.24, 12.13, 11.51], [7.13, 15.16, 8.89], [4.17, 5.51, 15.11], [3.62, 8.32, 7.44], [13.54, 1.19, 8.63], [4.59, 14.19, 8.31], [13.4, 7.49, 0.49], [3.17, 3.87, 3.72], [6.68, 4.76, 12.26], [0.04, 4.49, 0.77], [6.05, 13.34, 4.96], [9.45, 6.38, 13.38], [10.58, 12.78, 12.62], [5.05, 8.16, 12.26], [13.63, 5.76, 11.95], [12.22, 2.81, 13.82], [3.45, 1.4, 7.22], [13.12, 4.65, 7.58], [13.15, 1.35, 2.85], [4.77, 0.38, 4.07], [5.66, 10.3, 8.61], [1.96, 11.51, 7.71], [2.07, 14.41, 4.94], [8.17, 9.52, 6.47], [8.12, 1.07, 12.31], [8.11, 7.48, 3.46], [9.25, 4.59, 0.29], [8.02, 12.71, 3.11], [1.07, 3.74, 9.68], [9.78, 1.77, 6.95], [15.19, 12.96, 6.5], [4.56, 10.02, 3.89], [2.01, 7.92, 9.86], [7.05, 9.01, 0.43], [10.84, 0.82, 15.15], [13.58, 10.9, 3.24], [14.0, 6.94, 4.05], [7.29, 3.37, 4.44], [10.7, 14.86, 10.8], [7.76, 11.76, 10.03], [5.19, 6.23, 8.39], [6.92, 10.28, 13.2], [10.29, 10.18, 0.84], [5.39, 12.97, 0.48], [0.74, 7.76, 5.75], [11.59, 10.3, 9.28], [9.29, 13.24, 6.99], [11.62, 11.64, 6.79], [1.06, 10.56, 3.52], [6.78, 2.67, 8.57], [14.85, 0.22, 1.05], [4.18, 1.17, 11.61], [0.39, 7.56, 12.57], [2.85, 4.98, 12.72], [13.92, 8.75, 7.46], [10.63, 7.61, 2.02], [2.91, 9.86, 15.15], [12.9, 13.84, 9.32], [10.46, 4.35, 10.34], [1.89, 12.98, 2.51], [10.7, 9.45, 5.31], [11.3, 4.48, 3.5], [1.79, 4.08, 7.01], [12.29, 1.02, 6.15], [15.16, 2.47, 4.59], [12.43, 13.88, 14.56], [8.01, 12.95, 14.09], [5.36, 5.62, 3.21]]}}, "density": {"method": "The volume that VASP's r²SCAN+rVV10 gave after the learned potential's quench.", "known_error": "It was about 4% under the measured density in 32 chalcogenide glasses and films.", "g_per_cm3": 5.3}, "thermal_conductivity": {"method": "Calculated by the harmonic theory of Allen and Feldman, in r²SCAN+rVV10 without spin, by our plane-wave PAW DFT code. That relaxed the cell's atoms again at its volume, to 0.003 eV/Å, and found its force constants by perturbation theory, at 300 eV and Γ. They were interpolated to 4×4×4 wavevectors, with the long-ranged forces of the Born charges. A mode's diffusivity sums its couplings to the others by the heat flux, and we gave that sum's delta function a Gaussian's standard deviation of 0.28 meV, which is four spacings of the lower half of the modes. The modes have Bose–Einstein statistics, and the structure is frozen at every temperature. Anharmonicity, the long free paths of sound waves, any electrons' heat and a film's interfaces are left out.", "known_error": "It usually reads low, and it failed its check on changes. For about 35 chalcogenide glasses and films at room temperature, it gave a median of about 0.75 of the measured value, and 0.6 to 1.15 for eight in ten. Most bulk selenides read about 0.7, as did Ge₂Sb₂Te₅, the best-measured film, while one laboratory's films and two Te-rich glasses mostly read high. It followed the changes among bulk Ge–Ga–Se glasses, but among like tellurides it did worse than assuming none. Other temperatures are unchecked, and many such glasses soften or crystallise below 600 K.", "at_300_k_w_per_m_k": 0.115, "along_x_y_and_z_at_300_k_w_per_m_k": [0.128, 0.0985, 0.119], "by_temperature_w_per_m_k": {"100 K": 0.11, "150 K": 0.113, "200 K": 0.114, "250 K": 0.115, "300 K": 0.115, "400 K": 0.116, "500 K": 0.116, "600 K": 0.116}}, "dielectric_response": {"method": "Perturbation theory in r²SCAN+rVV10 by our DFT code, on one shifted k-point, with the ions' part from the harmonic modes at Γ. One soft mode can dominate that part in a cell.", "known_error": "These weren't checked against measurements, and defect levels in a quenched cell's gap can inflate them. In 99 chalcogenide cells the electronic constant was a median 6% above that of a method in VASP, and the static one 9%. In this cell, the program warned that the k-points may be too few for this response.", "electronic_dielectric_constant": 15.6, "static_dielectric_constant": 47.6, "mean_born_charges_e": {"Ge": 2.31, "Se": -1.76, "Te": -0.33}}, "notes_on_the_results": {"remarks": ["One melt gave no relaxation. The relaxation stalled."]}, "run_times": ["r²SCAN+rVV10 relaxation, perturbation theory with a field and Allen–Feldman sums in our DFT code (100 atoms): 3,320 s on 16 vCPUs (AMD EPYC)."]}